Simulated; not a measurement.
{"formula": "LiLa2NpS6", "space_group": "P2_1/c", "property": "band gap", "method": {"name": "HSE06, without phonons or spin–orbit coupling", "program": "dft", "known_error": "We have no test on such magnets, and in our tests on four magnetic dioxides of actinides HSE06 missed the measured gap by 0.3 eV on average."}, "notes": ["Whether the gap is direct is judged in the zone of the magnetic cell, which is twice as large as the crystal's primitive cell and folds its bands.", "Spin–orbit coupling, which is left out, splits a partly filled f shell, and may change this gap markedly.", "The remaining notes are on the crystal's structure and ground state.", "A partly filled 5f shell has several states in r²SCAN, and a calculation can end in one that is up to 0.1 eV per atom above the lowest, with another gap and another ranking of the magnetic orders.", "The ground state's moments on neptunium are the spins alone, without the orbital moments that spin–orbit coupling brings. The real moments on neptunium, and their order, may be quite different, or they may vanish.", "r²SCAN puts the filled 5f levels of neptunium too high and the empty ones too low, so the real gap may be much wider than r²SCAN's.", "r²SCAN can choose the wrong magnetic order, or give one to a crystal that really has none."], "caution": "The crystal's structure or ground state is in some doubt; see the notes after the results.", "structure": {"cell": {"a": 6.699, "b": 7.345, "c": 11.487, "beta": 123.41}, "sites": [["Li", "2a", 0, 0, 0], ["La", "4e", 0.211, 0.0937, 0.7464], ["Np", "2d", 0.5, 0, 0.5], ["S", "4e", 0.1257, 0.1814, 0.4432], ["S", "4e", 0.2574, 0.6925, 0.437], ["S", "4e", 0.3758, 0.0393, 0.2471]], "relaxed_in": "r²SCAN", "starting_structure": "a calculated one from the Alexandria database"}, "values": {"band_gap_eV": 1.81, "gap_type": "indirect", "least_direct_gap_eV": 1.84, "band_gap_with_spin_orbit_eV": null}, "ground_state": {"method": "r²SCAN", "program": "dft", "energy_above_hull_meV_per_atom": 85, "band_gap_eV": 0.84, "band_gap_with_spin_orbit_eV": 0.8, "magnetic_order": "antiferromagnetic", "kind_of_order_is_decided_in_this_method": false}, "notes_on_the_results": {"notes": ["HSE06 with spin–orbit coupling isn't set up here for magnets. The change that the coupling makes in r²SCAN would leave a gap of 1.77 eV, but what it does to this partly filled shell there needn't hold in HSE06.", "The remaining notes are on the crystal's structure and ground state.", "The magnetic order is undecided, since the lowest states are too close to rank with confidence.", "The gap depends on the order: in r²SCAN and on the same k-points, another state, with a net moment of 2.0 μB per formula unit, has a gap that is 0.18 eV narrower."]}, "run_times": {"this_property": ["HSE06 single point with band energies, 2 runs (40 atoms, 9 k-points, bands at 7 k-points, spin-polarised): 39 to 67 min each on 32 vCPUs (Intel Xeon).", "PBEsol+U single point, 2 runs (40 atoms, 4 k-points, spin-polarised): 2.9 to 5.7 min each on 4 vCPUs (Intel Xeon).", "PBEsol+U search for the lowest filling of the orbitals (40 atoms, 4 k-points, spin-polarised, light settings): 4.7 min on 4 vCPUs (Intel Xeon).", "Together these used 57 vCPU-hours."]}}